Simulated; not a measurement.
{"series": "dissociative adsorption, as the site changes (reaction: SnH₄(g) → SnH₃* + H*; crystal: Si; face: (110); cover of the other sites: H)", "what_changes": "the site", "about": "These values are gathered from the members' own records, and the series may have further members that aren't given here. A pair of members is compared in the methods that have both. The methods disagree on it if two put it in opposite orders, each by more than any stated margin, and it's otherwise too close to tell if one is within that margin. Signs are counted likewise. A percentage is null where the mean size is within the margin. Agreement between methods doesn't show that they're right.", "quantities": [{"quantity": "the largest rise on the whole way from the reactants to the products, any desorption included, in eV", "methods_and_checks": [{"for": ["at two bonded surface atoms (bare Si and bare Si)"], "about": "Plane-wave PAW DFT on slabs in the DFT code, with no zero-point terms. A learned potential proposed the structures, r²SCAN+rVV10 converged them, and any other method is a single point on those. This sort of step missed our check against measurements. Against 3 measured activation energies of hydrides' and HCl's sticking on Si(001) and Ge(001), with zero-point terms added and the lowest of our mechanisms for each, r²SCAN+rVV10 was off by 0.33 eV on average (98% of their mean size), and too low in each. On the same structures the error was 0.26 eV (77%) in HSE06-D3(BJ), 0.21 eV (62%) in rev-vdW-DF2, 0.19 eV (57%) in RPBE. An apparent activation energy of sticking is only a rough measure of the saddle's energy from the gas. RPBE has no dispersion term, so can put a state that dispersion binds, as it does a large adsorbed molecule, far too high. The methods' agreement is therefore also counted without it. A value “on a cluster” is a hybrid's on the slab, corrected to the named method on a cluster that is cut from it, and so isn't independent of that hybrid's."}, {"for": ["at two top atoms that face each other across a trough (bare Si and bare Si)"], "about": "Plane-wave PAW DFT on slabs in the DFT code, with no zero-point terms. A learned potential proposed the structures, r²SCAN+rVV10 converged them, and any other method is a single point on those. This sort of step missed our check against measurements. Against 3 measured activation energies of hydrides' and HCl's sticking on Si(001) and Ge(001), with zero-point terms added and the lowest of our mechanisms for each, r²SCAN+rVV10 was off by 0.33 eV on average (98% of their mean size), and too low in each. On the same structures the error was 0.26 eV (77%) in HSE06-D3(BJ), 0.21 eV (62%) in rev-vdW-DF2, 0.19 eV (57%) in RPBE. An apparent activation energy of sticking is only a rough measure of the saddle's energy from the gas. RPBE has no dispersion term, so can put a state that dispersion binds, as it does a large adsorbed molecule, far too high. The methods' agreement is therefore also counted without it."}], "members": [{"member": "at two bonded surface atoms (bare Si and bare Si)", "r²SCAN+rVV10": 0.09, "CCSD(T) on a cluster": 0.14, "HSE06-D3(BJ)": 0.09, "rev-vdW-DF2": 0.13, "RPBE": 0.08, "ωB97M-V on a cluster": 0.15}, {"member": "at two top atoms that face each other across a trough (bare Si and bare Si)", "note": "No saddle was found.", "r²SCAN+rVV10": 0.0}]}, {"quantity": "the adsorption energy, in eV", "methods_and_checks": [{"for": ["at two bonded surface atoms (bare Si and bare Si)"], "about": "Plane-wave PAW DFT on slabs in the DFT code, with no zero-point terms. A learned potential proposed the structures, r²SCAN+rVV10 converged them, and any other method is a single point on those. This sort of step missed our check against measurements. Against 3 measured activation energies of hydrides' and HCl's sticking on Si(001) and Ge(001), with zero-point terms added and the lowest of our mechanisms for each, r²SCAN+rVV10 was off by 0.33 eV on average (98% of their mean size), and too low in each. On the same structures the error was 0.26 eV (77%) in HSE06-D3(BJ), 0.21 eV (62%) in rev-vdW-DF2, 0.19 eV (57%) in RPBE. An apparent activation energy of sticking is only a rough measure of the saddle's energy from the gas. RPBE has no dispersion term, so can put a state that dispersion binds, as it does a large adsorbed molecule, far too high. The methods' agreement is therefore also counted without it. A value “on a cluster” is a hybrid's on the slab, corrected to the named method on a cluster that is cut from it, and so isn't independent of that hybrid's."}, {"for": ["at two top atoms that face each other across a trough (bare Si and bare Si)"], "about": "Plane-wave PAW DFT on slabs in the DFT code, with no zero-point terms. A learned potential proposed the structures, r²SCAN+rVV10 converged them, and any other method is a single point on those. This sort of step missed our check against measurements. Against 3 measured activation energies of hydrides' and HCl's sticking on Si(001) and Ge(001), with zero-point terms added and the lowest of our mechanisms for each, r²SCAN+rVV10 was off by 0.33 eV on average (98% of their mean size), and too low in each. On the same structures the error was 0.26 eV (77%) in HSE06-D3(BJ), 0.21 eV (62%) in rev-vdW-DF2, 0.19 eV (57%) in RPBE. An apparent activation energy of sticking is only a rough measure of the saddle's energy from the gas. RPBE has no dispersion term, so can put a state that dispersion binds, as it does a large adsorbed molecule, far too high. The methods' agreement is therefore also counted without it."}], "members": [{"member": "at two bonded surface atoms (bare Si and bare Si)", "r²SCAN+rVV10": -0.61, "CCSD(T) on a cluster": -0.6, "HSE06-D3(BJ)": -0.72, "rev-vdW-DF2": -0.53, "RPBE": -0.02, "ωB97M-V on a cluster": -0.64}, {"member": "at two top atoms that face each other across a trough (bare Si and bare Si)", "r²SCAN+rVV10": -0.22, "HSE06-D3(BJ)": -0.37, "rev-vdW-DF2": -0.21, "RPBE": 0.14}], "agreement": {"margin": 0.03, "all methods but CCSD(T) on a cluster and RPBE and ωB97M-V on a cluster": {"on_each_member's_sign": {"agree": 2, "disagree": 0}, "on_each_pair's_order": {"agree": 1, "disagree": 0}}, "all methods": {"on_each_member's_sign": {"agree": 0, "disagree": 1, "too_close_to_tell": 1}, "on_each_pair's_order": {"agree": 1, "disagree": 0}}, "HSE06-D3(BJ) against r²SCAN+rVV10": {"on_each_member's_sign": {"agree": 2, "disagree": 0}, "on_each_pair's_order": {"agree": 1, "disagree": 0}, "mean_difference": -0.13, "mean_absolute_difference_as_percent_of_the_mean_size": 31.3, "mean_absolute_difference_in_changes_between_members_as_percent_of_their_mean_size": 10.3}, "rev-vdW-DF2 against r²SCAN+rVV10": {"on_each_member's_sign": {"agree": 2, "disagree": 0}, "on_each_pair's_order": {"agree": 1, "disagree": 0}, "mean_difference": 0.045, "mean_absolute_difference_as_percent_of_the_mean_size": 10.8, "mean_absolute_difference_in_changes_between_members_as_percent_of_their_mean_size": 17.9}, "RPBE against r²SCAN+rVV10": {"on_each_member's_sign": {"agree": 0, "disagree": 1, "too_close_to_tell": 1}, "on_each_pair's_order": {"agree": 1, "disagree": 0}, "mean_difference": 0.475, "mean_absolute_difference_as_percent_of_the_mean_size": 114.5, "mean_absolute_difference_in_changes_between_members_as_percent_of_their_mean_size": 59.0}}}, {"quantity": "the reaction energy, in eV", "methods_and_checks": [{"for": ["at two bonded surface atoms (bare Si and bare Si)"], "about": "Plane-wave PAW DFT on slabs in the DFT code, with no zero-point terms. A learned potential proposed the structures, r²SCAN+rVV10 converged them, and any other method is a single point on those. This sort of step missed our check against measurements. Against 3 measured activation energies of hydrides' and HCl's sticking on Si(001) and Ge(001), with zero-point terms added and the lowest of our mechanisms for each, r²SCAN+rVV10 was off by 0.33 eV on average (98% of their mean size), and too low in each. On the same structures the error was 0.26 eV (77%) in HSE06-D3(BJ), 0.21 eV (62%) in rev-vdW-DF2, 0.19 eV (57%) in RPBE. An apparent activation energy of sticking is only a rough measure of the saddle's energy from the gas. RPBE has no dispersion term, so can put a state that dispersion binds, as it does a large adsorbed molecule, far too high. The methods' agreement is therefore also counted without it. A value “on a cluster” is a hybrid's on the slab, corrected to the named method on a cluster that is cut from it, and so isn't independent of that hybrid's."}, {"for": ["at two top atoms that face each other across a trough (bare Si and bare Si)"], "about": "Plane-wave PAW DFT on slabs in the DFT code, with no zero-point terms. A learned potential proposed the structures, r²SCAN+rVV10 converged them, and any other method is a single point on those. This sort of step missed our check against measurements. Against 3 measured activation energies of hydrides' and HCl's sticking on Si(001) and Ge(001), with zero-point terms added and the lowest of our mechanisms for each, r²SCAN+rVV10 was off by 0.33 eV on average (98% of their mean size), and too low in each. On the same structures the error was 0.26 eV (77%) in HSE06-D3(BJ), 0.21 eV (62%) in rev-vdW-DF2, 0.19 eV (57%) in RPBE. An apparent activation energy of sticking is only a rough measure of the saddle's energy from the gas. RPBE has no dispersion term, so can put a state that dispersion binds, as it does a large adsorbed molecule, far too high. The methods' agreement is therefore also counted without it."}], "members": [{"member": "at two bonded surface atoms (bare Si and bare Si)", "r²SCAN+rVV10": -2.7, "CCSD(T) on a cluster": -2.77, "HSE06-D3(BJ)": -2.8, "rev-vdW-DF2": -2.45, "RPBE": -1.94, "ωB97M-V on a cluster": -2.75}, {"member": "at two top atoms that face each other across a trough (bare Si and bare Si)", "r²SCAN+rVV10": -2.7, "HSE06-D3(BJ)": -2.88, "rev-vdW-DF2": -2.66, "RPBE": -2.11}], "agreement": {"margin": 0.03, "all methods but CCSD(T) on a cluster and RPBE and ωB97M-V on a cluster": {"on_each_member's_sign": {"agree": 2, "disagree": 0}, "on_each_pair's_order": {"agree": 0, "disagree": 0, "too_close_to_tell": 1}}, "all methods": {"on_each_member's_sign": {"agree": 2, "disagree": 0}, "on_each_pair's_order": {"agree": 0, "disagree": 0, "too_close_to_tell": 1}}, "HSE06-D3(BJ) against r²SCAN+rVV10": {"on_each_member's_sign": {"agree": 2, "disagree": 0}, "on_each_pair's_order": {"agree": 0, "disagree": 0, "too_close_to_tell": 1}, "mean_difference": -0.14, "mean_absolute_difference_as_percent_of_the_mean_size": 5.2, "mean_absolute_difference_in_changes_between_members_as_percent_of_their_mean_size": null}, "rev-vdW-DF2 against r²SCAN+rVV10": {"on_each_member's_sign": {"agree": 2, "disagree": 0}, "on_each_pair's_order": {"agree": 0, "disagree": 0, "too_close_to_tell": 1}, "mean_difference": 0.145, "mean_absolute_difference_as_percent_of_the_mean_size": 5.4, "mean_absolute_difference_in_changes_between_members_as_percent_of_their_mean_size": null}, "RPBE against r²SCAN+rVV10": {"on_each_member's_sign": {"agree": 2, "disagree": 0}, "on_each_pair's_order": {"agree": 0, "disagree": 0, "too_close_to_tell": 1}, "mean_difference": 0.675, "mean_absolute_difference_as_percent_of_the_mean_size": 25.0, "mean_absolute_difference_in_changes_between_members_as_percent_of_their_mean_size": null}}}]}